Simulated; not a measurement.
{"material": "amorphous Si₆₅Sr₂₁Al₁₄ oxynitride with 40% N", "nominal_atomic_percent": {"Al": 5.75, "N": 23.56, "O": 35.34, "Si": 26.71, "Sr": 8.63}, "how_its_cells_were_made": "The learned potential PET-MAD-S 1.6 cooled 6 melts of about 101 atoms (starting temperature 3800 to 4400 K) at 83 to 98 K/ps, with its pressure corrected to DFT's, to 45% of their starting temperature, and then to 300 K in a few ps. VASP, in r²SCAN+rVV10 without spin, then relaxed each glass's atoms and volume at 0 K. Springs kept the hot anions from pairing. So fast a quench leaves more disorder than a real glass has, and the composition may really crystallise or unmix.", "cell": "Number 3 of 6. One cell's values scatter about the glass's.", "atoms_in_the_cell": {"Al": 6, "N": 24, "O": 35, "Si": 27, "Sr": 8}, "structure": {"method": "A learned potential's quench, last relaxed in r²SCAN+rVV10 by our DFT code.", "cubic_cell_side_angstrom": 11.103, "positions_angstrom": {"Al": [[5.44, 2.32, 9.24], [3.16, 4.23, 8.71], [6.29, 9.61, 0.3], [5.4, 9.19, 6.63], [2.8, 7.99, 5.98], [3.53, 8.16, 10.89]], "N": [[9.88, 2.64, 3.38], [5.19, 9.62, 4.85], [5.83, 0.44, 8.86], [1.7, 6.54, 6.13], [0.16, 5.87, 3.91], [9.25, 5.76, 1.89], [7.21, 2.22, 2.31], [10.66, 8.29, 5.13], [3.75, 5.0, 7.13], [9.33, 0.36, 1.7], [0.89, 1.24, 1.97], [4.7, 6.77, 0.06], [2.56, 8.35, 1.35], [2.38, 8.81, 4.22], [0.16, 7.03, 0.99], [4.75, 7.42, 5.98], [1.87, 8.46, 9.95], [9.82, 5.6, 10.08], [0.84, 4.22, 2.13], [7.35, 9.58, 9.89], [2.05, 3.99, 4.88], [2.2, 9.41, 7.07], [3.01, 10.96, 9.22], [4.64, 7.62, 2.97]], "O": [[4.69, 4.39, 9.79], [8.83, 7.83, 0.16], [4.63, 9.61, 10.69], [6.39, 3.06, 7.98], [7.06, 7.57, 4.31], [10.22, 5.95, 6.42], [0.37, 9.9, 0.65], [6.31, 11.08, 1.14], [9.85, 9.01, 9.19], [1.4, 4.15, 7.53], [10.13, 2.71, 0.66], [8.16, 7.15, 8.73], [10.13, 0.62, 10.21], [3.26, 0.2, 5.37], [1.65, 1.94, 9.99], [0.47, 10.56, 8.56], [7.03, 9.62, 7.14], [2.58, 6.09, 2.93], [0.71, 10.81, 5.3], [8.47, 4.54, 8.07], [6.58, 8.22, 1.34], [7.81, 1.68, 10.84], [5.39, 6.58, 8.51], [6.48, 5.35, 6.5], [10.98, 9.86, 3.07], [8.76, 0.07, 8.18], [2.08, 4.94, 9.93], [5.95, 5.47, 1.99], [3.78, 10.88, 2.74], [7.03, 5.42, 10.23], [1.79, 1.2, 7.25], [3.72, 2.45, 8.6], [8.07, 3.42, 5.75], [4.64, 9.17, 8.17], [5.3, 2.17, 0.02]], "Si": [[2.95, 7.73, 2.87], [3.81, 10.32, 4.18], [11.05, 10.97, 1.87], [4.61, 10.41, 9.17], [11.1, 2.68, 2.13], [0.12, 6.72, 5.41], [10.89, 5.74, 2.27], [5.5, 7.98, 4.39], [0.6, 9.4, 4.47], [8.47, 8.38, 9.78], [8.36, 5.58, 9.3], [10.05, 10.63, 9.02], [7.22, 10.59, 8.48], [2.46, 1.4, 8.74], [1.59, 4.92, 3.62], [1.1, 8.41, 0.5], [8.7, 1.67, 2.73], [5.47, 5.81, 9.94], [5.06, 6.02, 6.99], [2.28, 4.87, 6.3], [9.71, 6.46, 0.41], [1.88, 9.7, 8.73], [9.29, 1.34, 0.26], [5.55, 6.95, 1.61], [1.98, 10.98, 6.3], [7.3, 3.96, 7.02], [6.56, 1.54, 0.87]], "Sr": [[2.97, 0.52, 0.76], [3.36, 4.57, 0.84], [7.56, 4.52, 3.42], [0.03, 3.51, 9.65], [10.53, 3.45, 5.72], [8.44, 7.62, 6.34], [8.73, 8.42, 2.67], [0.71, 6.52, 8.6]]}}, "density": {"method": "The volume that VASP's r²SCAN+rVV10 gave after the learned potential's quench.", "known_error": "It was 4% from the measured density (root mean square) in 45 oxide glasses and dense films.", "g_per_cm3": 3.05}, "thermal_conductivity": {"method": "Calculated by the harmonic theory of Allen and Feldman, in r²SCAN+rVV10 without spin, by our plane-wave PAW DFT code. That relaxed the cell's atoms again at its volume, to 0.003 eV/Å, and found its force constants by perturbation theory, at 500 eV and Γ. They were interpolated to 4×4×4 wavevectors, with the long-ranged forces of the Born charges. A mode's diffusivity sums its couplings to the others by the heat flux, and we gave that sum's delta function a Gaussian's standard deviation of 1.5 meV, which is four spacings of the lower half of the modes. The modes have Bose–Einstein statistics, and the structure is frozen at every temperature. Anharmonicity, the long free paths of sound waves, any electrons' heat and a film's interfaces are left out.", "known_error": "It usually reads low, and it failed its check on films. For about 55 bulk oxide glasses at room temperature, it gave a median 0.8 of the measured value, and 0.65 to 1.1 for eight in ten. About a quarter of those were measured as diffusivities, which we multiplied by our own heat capacities. For 19 oxide and nitride films the median was 0.8 too, but that range was 0.5 to 1.6, and it predicted the changes between one laboratory's films no better than assuming none. In–Zn and In–Ga–Zn oxides read 0.45 to 0.75, and no oxide of Hf or Zr could be checked. Other temperatures are nearly unchecked, and the cold values can be much lower still, as Si₃N₄'s was at 100 K.", "at_300_k_w_per_m_k": 0.751, "along_x_y_and_z_at_300_k_w_per_m_k": [0.767, 0.676, 0.81], "by_temperature_w_per_m_k": {"100 K": 0.354, "150 K": 0.503, "200 K": 0.612, "250 K": 0.691, "300 K": 0.751, "400 K": 0.832, "500 K": 0.882, "600 K": 0.915}}, "dielectric_response": {"method": "Perturbation theory in r²SCAN+rVV10 by our DFT code, on a shifted 2×2×2 mesh, with the ions' part from the harmonic modes at Γ. One soft mode can dominate that part in a cell.", "known_error": "These weren't themselves checked against measurements. In 356 oxide cells both constants were a median 2% above those of a method in VASP, whose static constant erred by about 25% against measured oxides. That one was 1.6 to 1.8 times too high for five of nine films with much La or Zr, and only 0.4 to 0.6 of the four highest measured constants, those of Nb₂O₅, SrTa₂O₆, LaLuO₃ and a bismuth borate.", "electronic_dielectric_constant": 2.99, "static_dielectric_constant": 7.84, "mean_born_charges_e": {"Al": 2.68, "N": -2.14, "O": -1.85, "Si": 2.98, "Sr": 2.47}}, "run_times": ["r²SCAN+rVV10 relaxation, perturbation theory with a field and Allen–Feldman sums in our DFT code (100 atoms): 469 s on 16 vCPUs (AMD EPYC)."]}